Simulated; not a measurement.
{"step": "Al(CH3CH(CH2)CH3)3* → Al(CH3CH(CH2)CH3)2* + CH3CH(CH2)CH3*", "covered_by": "acac*, 3 in the cell, or 1.6 a nm²", "abbreviations": {"CH3CH(CH2)CH3": "isobutyl, C4H9", "acac": "acetylacetonate, C5H7O2"}, "face": "θ-CuAl₂(001)", "about": "Part of a network of reactions for the thermal atomic layer deposition of CuAl2 on itself. The slab was cut from the crystal at rev-vdW-DF2's lattice (a = 6.044, c = 4.870 Å), and is 7.1 Å thick, with its lowest 55% of atoms held and Al outermost. In rev-vdW-DF2 it had the lowest surface energy of 29 endings of 9 low-index faces that aren't polar, each in its smallest cell, at chemical potentials midway between those of the film's equilibria with its two neighbouring solids. In rev-vdW-DF2's tests of this slab with Cl, CO and an adatom, a finer k-mesh than the energies' moved an energy of adsorption by up to 0.07 eV (5.8%), a wider cell (where the site was the same) by 0.02 eV (1.8%), and more held layers by 0.10 eV (8.0%), where the percentages are of those energies' mean size. The film is taken to be this form of the crystal, though it may grow in another, or be amorphous.", "method": "Plane-wave PAW DFT in our DFT code. rev-vdW-DF2 made the structures and vibrations, from starts that learned potentials proposed, and r²SCAN+rVV10, optB88-vdW and RPBE are single points on those structures. optB88-vdW is close kin to rev-vdW-DF2, so their agreement shows little. RPBE has no dispersion, so it binds large fragments too weakly, to the slab and to each other. A star marks what is adsorbed. Energies are electronic, with no zero-point energy unless they say so. PET-MAD ran with D3 dispersion. The slab is Al80Cu30, with its lowest 60 atoms held, in a cell of 1.83 nm² by 27.5 Å, with a dipole correction. Its k-mesh is 2×2 shifted for structures and 3×3 for energies, which are extrapolated from a Gaussian smearing of 0.2 eV. Each energy had a search for lower electronic states. rev-vdW-DF2's also tested for a magnet, and the other methods have spin only where it found one. In a bond or a structure the slab's atoms are marked (s) and the layer's (l), and z is from the slab's highest atom under the layer alone. Atoms count as bonded within 1.22 times the sum of their covalent radii plus 0.1 Å, and hollows of different stacking aren't told apart. Wavenumbers are with the slab held still, so by the reduced mass the stretch of a bond to one of its atoms is too low, by up to about half where that atom is much the lighter. The layer is held still too, so the stretch of a heavy atom's bond to one of its light atoms can be several times too low. The layer's copies are spectators, and whatever the equation names is added to them. Every structure has that same count, which stay whole on the slab but are arranged anew, and its energy is taken against the layer alone, as its own search arranged it, which needn't be the lowest way. What is added can squeeze the spectators into the rest of a small cell, which can cost more than on a wide face at this coverage. Only a metal atom that is added, bare or in a complex, may bond to spectators, and not if one of its ligands is their like. Any other bond to one counts as another species, and so as another step. Whether such a layer would form, or last at a process's temperature, isn't tested here. Each reactant and product is at its lowest found, in a cell of its own with the whole layer. But Al(CH3CH(CH2)CH3)3* was sought by landing the free molecule, so a lower form may lie behind a barrier. A path may pass through such a form, and the values still count from the given one.", "the_layer_alone_in_rev-vdW-DF2": {"copies_by_their_bonds": {"C to 1 Al; O to 2 Al (×2)": 2, "C to 1 Al; O to 1 Al; O to 2 Al": 1}, "it_rebuilds_the_face": "It moves atoms of the slab by up to about 0.9 Å."}, "search": "The learned potential PET-MAD began 18 scans and 40 guesses with the bonds half made, tried tops in 80 further arrangements of the spectators, and refined the lowest. DFT tried 3 of its lowest paths, and a lower one may exist. Moves between sites, of the spectators too, are taken to be faster than the step.", "known_errors": ["Against 15 barriers of small molecules on Ru, Rh, Ir and NiAl, derived from measurements (three are those of functionals that match molecular beams, one of them RPBE), the mean absolute error was 0.41 eV (46% of the mean size) in rev-vdW-DF2, 0.50 (55%) in r²SCAN+rVV10, 0.35 (39%) in optB88-vdW and 0.16 (18%) in RPBE. On average rev-vdW-DF2 put the 7 from the gas 0.56 eV (77%) too low, the 5 splittings on the surface 0.29 eV (31%) too low and the 3 recombinations 0.28 eV (22%) too high. In rev-vdW-DF2, 29 differences between them of over 0.2 eV (0.87 on average) were 58% off, and 86% had the right sign. So rev-vdW-DF2 missed our pass mark (0.2 eV and 25%, with differences under 50% off and 85% right in sign). RPBE met it. Trends between faces are barely tested. No measured case had a halogen, a precursor or a large ligand, or was on Mo or a silicide.", "In all 26 whole reactions that were checked against tabulated enthalpies (of metal halides, carbonyls and RuO₄), all four methods put the way from the gaseous precursor to the film too far uphill, by a mean 1.6 to 1.9 eV a molecule (47% to 57% of the mean size). Their spread doesn't show this error, and how it's shared among the steps is unknown.", "That check is of clean faces. Among spectators only two values were checked, water's binding among O on Ru and CO's barrier to burning among O on Rh (with 0.44 of a layer, against the measured 0.5), and the mean absolute error was 0.18 eV (20% of the mean size) in rev-vdW-DF2, 0.33 (37%) in r²SCAN+rVV10, 0.18 (21%) in optB88-vdW and 0.27 (30%) in RPBE. These are too few for a pass.", "A lower arrangement may exist. A fragment that is no step's reactant has seldom had such a start.", "Of 161 random states and tops on covered faces, a search twice as long from another seed found one lower by over 0.1 eV for 29 (18%), by 1.12 eV at most, and only a higher one for 25. It found one for 1 of the 2 that had none.", "In 14 random cases with no spin in the narrower cells, VASP's r²SCAN+rVV10 gave the saddles' heights over their two ends within 0.008 eV of this program's on average (1.0% of their mean size), and 0.04 eV at worst."], "outcome": "On the lowest proposed path DFT couldn't converge this step's saddle, so the barrier is only an estimate, which may be too high or too low. The top is no stationary point: DFT relaxed it with its reacting coordinates held where PET-MAD's path was highest, and with springs on any other bond within the adsorbate that was about to part. ", "in_rev-vdW-DF2": {"apart": {"Al(CH3CH(CH2)CH3)3*": "Al to 2 Al; C to 1 Al"}, "at_the_top": {"bonds_to_the_slab_Å": {"Al1–Al(s)": [2.67], "C15–Al(s)": [2.05]}, "own_bonds_Å": {"Al1–C2": 1.99, "C2–C5": 1.53, "C5–C7": 1.53, "C5–C11": 1.53, "C15–C18": 1.54, "C18–C20": 1.52, "C18–C24": 1.53, "Al1–C28": 2.04, "C28–C31": 1.55, "C31–C33": 1.53, "C31–C37": 1.54}, "bader_charge_e": -0.64, "bader_charges_e": {"Al1": 1.58, "C2": -0.65, "C5": 0.08, "C7": 0.01, "C11": 0.02, "C15": -0.62, "C18": 0.09, "C20": 0.01, "C24": 0.02, "C28": -0.66, "C31": 0.08, "C33": 0.02, "C37": 0.02}, "work_function_eV": {"the_layer_alone": 3.51, "with_it": 3.61}, "wavenumbers_cm-1": "34 47 59 68 77 83 85 91 98 109 118 127 130 140 175 184 197 208 218 238 246 251 278 287 302 322 342 365 386 397 406 413 427 528 549 583 586 603 666 793 809 819 892 894 897 911 928 935 937 942 949 970 996 1008 1036 1043 1058 1136 1144 1148 1150 1153 1154 1179 1191 1195 1279 1286 1289 1295 1311 1312 1339 1340 1345 1355 1357 1365 1366 1376 1386 1422 1423 1428 1431 1433 1437 1440 1442 1447 1448 1450 1460 2759 2848 2853 2877 2879 2884 2905 2915 2919 2922 2922 2927 2927 2930 2930 2976 2977 2978 2983 2987 2992 2995 3004 3006 3012 3022 3047", "to_the_nearest_spectators_Å": ["H39–H(l) 2.01", "H19–H(l) 2.04", "H21–H(l) 2.11"], "structure_Å": "Al1 0.00 0.00 1.60; C2 1.68 0.13 2.65; H3 1.83 1.22 2.62; H4 1.37 -0.09 3.70; C5 3.02 -0.54 2.38; H6 3.33 -0.30 1.34; C7 2.93 -2.06 2.50; H8 3.92 -2.54 2.43; H9 2.49 -2.35 3.47; H10 2.30 -2.50 1.71; C11 4.08 0.01 3.33; H12 5.08 -0.42 3.15; H13 4.17 1.11 3.23; H14 3.80 -0.20 4.38; C15 -0.33 -3.08 1.67; H16 0.55 -3.72 1.91; H17 -0.05 -2.11 2.16; C18 -1.53 -3.64 2.45; H19 -1.75 -4.65 2.03; C20 -2.80 -2.81 2.29; H21 -3.65 -3.31 2.78; H22 -2.69 -1.82 2.75; H23 -3.06 -2.67 1.23; C24 -1.21 -3.79 3.94; H25 -0.29 -4.38 4.10; H26 -1.06 -2.80 4.40; H27 -2.03 -4.29 4.48; C28 -1.52 0.64 2.80; H29 -1.54 -0.18 3.55; H30 -2.49 0.58 2.28; C31 -1.48 1.98 3.60; H32 -1.57 2.81 2.87; C33 -0.23 2.21 4.44; H34 0.69 2.30 3.84; H35 -0.33 3.14 5.03; H36 -0.08 1.38 5.15; C37 -2.68 2.05 4.56; H38 -2.75 3.04 5.04; H39 -3.64 1.85 4.06; H40 -2.57 1.30 5.36; Al(s) 0.63 -0.25 -0.99; Al(s) -0.32 -3.01 -0.37; H(l) -3.82 2.98 2.41; H(l) -1.23 -6.58 2.45; H(l) -5.61 -2.55 2.69"}}, "notes": ["On the clean face's lowest proposed path DFT found no saddle, as it only falls towards the products, so there is no top to compare.", "In RPBE the reactant lies above the free molecule at this structure, so barriers and rates from that state mean little there."], "doubts": ["The barrier to getting through the layer from the gas has no estimate here, and may be what limits this step.", "Some of these results are doubtful; see the notes after them."], "notes_on_the_results": {"doubts": ["In rev-vdW-DF2 1 of 4 starts of Al(CH3CH(CH2)CH3)3* on the clean face didn't stay as they were. The lowest of those became Al(CH3CH(CH2)CH3)2* + CH3CH(CH2)CH3*, 0.08 eV above the given state, which may be short-lived."]}, "run_times": ["a search for a fragment's layers with the learned potential PET-MAD (250 atoms): 6,349 s on 16 vCPUs (AMD EPYC).", "anneals by molecular dynamics, and relaxations with a learned potential, and not DFT (152 atoms): 134 s on one shared H100.", "relaxations with a learned potential, and not DFT (152 atoms): 2 s on one shared H100.", "rev-vdW-DF2 relaxation of a slab in our DFT code, 5 runs (152 atoms): 220 to 378 s each on 16 vCPUs (AMD EPYC, Intel Xeon).", "rev-vdW-DF2 single point on a slab in our DFT code, with a search for lower electronic states, 3 runs (152 to 192 atoms): 158 to 614 s each on 16 vCPUs (AMD EPYC, Intel Xeon).", "a search for a fragment's poses with the learned potential PET-MAD (150 atoms): 2,524 s on 16 vCPUs (AMD EPYC).", "a search for a step's saddles with the learned potential PET-MAD, 2 runs (150 to 192 atoms): 2,842 to 4,199 s each on 16 vCPUs (AMD EPYC).", "a search for a fragment's poses among spectators with the learned potential PET-MAD (192 atoms): 2,001 s on 16 vCPUs (Intel Xeon).", "rev-vdW-DF2 search for a saddle and its ends in our DFT code, with the learned potential PET-MAD choosing the steps (192 atoms): 8,676 s on 16 vCPUs (Intel Xeon).", "r²SCAN+rVV10 single point on a slab in our DFT code, with a search for lower electronic states, 2 runs (152 to 192 atoms): 210 to 373 s each on 16 vCPUs (AMD EPYC).", "optB88-vdW single point on a slab in our DFT code, with a search for lower electronic states, 2 runs (152 to 192 atoms): 109 to 135 s each on 16 vCPUs (AMD EPYC).", "RPBE single point on a slab in our DFT code, with a search for lower electronic states, 2 runs (152 to 192 atoms): 72 to 111 s each on 16 vCPUs (AMD EPYC).", "rev-vdW-DF2 force constants of an adsorbate by finite differences in our DFT code, 7 runs (192 atoms): 1,116 to 3,387 s each on 16 vCPUs (AMD EPYC, Intel Xeon)."]}